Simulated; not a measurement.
{"formula": "RuO2", "space_group": "P4_2/mnm", "property": "the optical frequencies, with the atoms that move in each", "method": {"name": "lattice dynamics at Γ, starting from the crystal as relaxed in LAK", "program": "VASP 6.6.1", "run_in": "LAK", "as_run": ["VASP calculated the vibrations at Γ from displacements in LAK, for the relaxed crystal, in its magnetic order."], "in_general": "The harmonic frequencies at the zone centre of the primitive cell are calculated in the ground state's own method and magnetic order, for a metal or an insulator. They leave out the longitudinal shift, anharmonicity and the rest of the zone, so they can't show that a crystal is stable. Against 15 or more crystals' measurements, r²SCAN's and HSE06's highest frequency was typically 2 or 3% off, more if soft. Our DFT code gives the force constants, or VASP the forces on displaced atoms, from which our own scripts take them. The scripts impose the crystal's symmetry and the acoustic sum rule, and find the modes.", "caveats": ["The ground state's runs didn't search the filling of the open d or f shell, so a state of lower energy, perhaps with a gap, may have been missed."]}, "notes": ["VASP calculated the vibrations at Γ from displacements in LAK, for the relaxed crystal, in its magnetic order."], "structure": {"cell": {"a": 4.558, "c": 3.151}, "sites": [["Ru", "2a", 0, 0, 0], ["O", "4f", 0.3041, 0.3041, 0]], "relaxed_in": "LAK", "starting_structure": "a measured one from the Crystallography Open Database"}, "values": {"lowest_optical_vibration_at_Γ_in_cm⁻¹": 167, "highest_vibration_at_Γ_without_the_longitudinal_shift_in_cm⁻¹": 695}, "notes_on_the_results": {"notes": ["Optical vibrations at Γ in cm⁻¹, each with the element that has the largest share of its kinetic energy: 167 (95% Ru), 172 (100% O), 286 (×2, 98% Ru), 371 (×2, 85% O), 395 (100% O), 458 (76% O), 506 (×2, 100% O), 547 (95% O), 599 (×2, 88% O), 635 (100% O), 695 (100% O).", "Each element's frequency in cm⁻¹, if one of its atoms moved in every primitive cell, all in step, with the other atoms held, as a root mean square over sites and directions: Ru 250 and O 492. That leaves out the forces between an atom and its own copies, the nearest 3.2 Å away, so an atom that moved alone could be far faster. The root mean square of all the frequencies at Γ, with the three acoustic ones as zero, is 427 cm⁻¹."]}, "run_times": {"this_calculation": ["VASP, LAK forces in one displaced cell for Γ phonons, 8 runs (6 atoms, 1,296 k-points, spin-polarised): 3.4 to 16 min each on 16 vCPUs, summing to 62 min."]}}